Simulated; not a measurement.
{"what": "Modifying a surface, as before an etch: added HF, on a rearranged form of amorphous Al₂O₃ with F", "coverage": "8 HF molecules in the cell, which is 7.2 per nm²", "series": "The coverage changes, through 1, 2, 4, 6 and 8 in the cell.", "method": "Plane-wave PAW DFT in our DFT code, with a smooth cutoff centred on 570 eV, a Γ-centred 2×2 mesh, a dipole correction, and Gaussian smearing of 0.02 eV, extrapolated to zero. Slabs and gases were relaxed in r²SCAN+rVV10. RPBE, rev-vdW-DF2 and HSE06 are single points on the r²SCAN+rVV10 structures and lattice, and of those only rev-vdW-DF2 has dispersion. The cell keeps the untreated lattice, so a modified layer can be strained. Energies have no zero-point, thermal or spin–orbit terms, and none is a barrier. Each slab's energy had a search for lower electronic states, spin-polarised ones included (a lighter one in HSE06). Each gas is the lowest of a few shapes, in each functional's own lowest spin, which needn't be the measured ground state.", "starting_surface": "Al₃₆F₈H₆O₅₃, over 110.9 Å². The slab was cut from a glass that the learned potential PET-MAD-S 1.6 quenched from the melt, and that r²SCAN+rVV10 relaxed to zero stress. Its lower part is held, and carries three split water molecules. That potential placed the water, and annealed the slab, and r²SCAN+rVV10 then chose among several forms. The top's F atoms took the places of the hydroxyls from four split water molecules. This is one patch of 1.1 nm² of one glass, whose sites differ from each other and from other patches'. All that, and any count in its name, describes the surface as it was first made. A further search with nothing added, on learned potentials and then in DFT, found a rearranged form, which is the start here. Its energy against the first, in eV a cell, is -1.16 in r²SCAN+rVV10, -1.45 in RPBE and -1.20 in rev-vdW-DF2. Back bonds broken: 5 Al–O and 3 Al–F. New ones: 3 Al–F and 3 Al–O. Some F has gone into the slab, down to 3.7 Å under the first form's top cation. Atoms other than H, N, O, S and halogens that lie over 1.2 Å from the first places that they best match: 1 Al (up to 1.8 Å; 1 lifted, by up to 1.6). A real surface needn't have this form.", "search": "Basin hopping with short anneals, on the learned potentials PET-MAD-XS and PET-MAD-S (1.6), which have no spin, tried 13,055 structures, with the added atoms on the surface, in its bonds and beneath it. From the lowest, 400 more were tried on another learned potential. The lowest from a search that began on the surface as it was first made was a start and a candidate too. The lowest structures at a neighbouring coverage (after a further search) were also tried here, first on a learned potential. The structure shown was missed by this coverage's own search, and found by a further search from a neighbouring coverage's lowest. The surface's own atoms could move, but none was added or lost. A structure didn't count if a molecule had come off (but for a hydride that hydrogen bonds hold), if two like added atoms had bonded, if one lay among the held atoms, or if it stood over 6 Å above the starting top. DFT calculated 25 of them and relaxed 17, with PET-MAD-S choosing the optimiser's steps. The lowest in this cell needn't be the real surface's form, nor one that it can reach.", "known_errors": "This surface's values haven't been checked against measurements. On elemental metals, r²SCAN+rVV10 overbound 14 measured adatoms by a mean 12% of their bonds (0.41 eV), and RPBE erred by 5%. Against nine measured enthalpies of reactions among main-group gases, the bare electronic energies were off by a mean 2% (0.16 eV) in r²SCAN+rVV10, 8% in RPBE, 5% in rev-vdW-DF2 and 2% in HSE06. Against four of tungsten's fluorides, which also lack spin–orbit coupling, r²SCAN+rVV10 overbound by a mean 7% (0.9 eV). Removal energies haven't been checked against measurements, and aren't etch rates. They can jump by several eV between coverages, with how well the hole heals. Of about 1,600 whose remaining atoms another calculation also reached, a fifth were over 10% lower with the rest in its lowest known form. RPBE's removal energies can be far below the others'. In one test each on Si, TiN and HfO₂, relaxing the slabs in RPBE at its own volume raised them by 1, 5 and 19% (up to 0.65 eV), which closed under a fifth of that difference. A second search, twice as hard and from another seed, ended over 0.05 eV a cell above or below the first in 3 of 78 plain overlayers, and in 33 of 76 rebuilt layers. Those 33 differed by a median 3% of the mean reaction energy (0.04 eV), and four by over 10%. On the same structures and one k-point, VASP differed from our DFT code by a mean 0.7% in both 173 reaction energies (0.01 eV) and 100 removal energies (0.03 eV). Lower structures can still have been missed. A rebuilt layer's shift of levels depends on the structure that its search ended in, which all the methods share. In 76 such layers a second search moved it by a mean 22% (0.24 eV) in r²SCAN+rVV10, and by up to 2 eV, with a change of sign. It moved 78 plain overlayers' shifts by a mean 4%, and seven of those by 0.05 to 0.5 eV.", "lowest_structure_in_r²SCAN+rVV10": "Back bonds broken in the cell: 11. Added atoms that lie beneath a neighbour, other than H on N, O or a halogen: 2. Atoms other than H, N, O, S and halogens that lie over 1.2 Å from the starting places that they best match: 5 Al (up to 2.7 Å; 1 lifted by over 1.5 Å, and at most 2.4). Still whole: 0 of the 8 HF. New bonds among the surface's own atoms: 4 Al–O. Formed, and still on the surface: 2 H₂O (2 bonded to an atom of the surface).", "reaction_energies_eV (negative is downhill)": [{"reaction": "HF(g) → HF(surface, split or whole)", "mean_from_the_starting_surface": {"r²SCAN+rVV10": -1.41, "RPBE": -0.81, "rev-vdW-DF2": -1.2, "HSE06": -1.16}, "methods_on_its_sign": "they agree", "mean_from_6_to_8_in_the_cell": {"r²SCAN+rVV10": -1.14, "RPBE": -0.91, "rev-vdW-DF2": -1.06, "HSE06": -1.03}}], "taking_off_an_atom": {"about": "The energy to take one atom of the surface into the gas, alone or with ligands from within 5 Å. PET-MAD-S ranked up to 12 unlike atoms that have enough within that reach, mostly with only their own and the nearest others, and DFT relaxed what the easiest of those left behind. That had no further search, so each value is an upper bound on its reaction's energy in this cell. A lone atom was taken from a modified site. Bonds and moves are net changes, since a like atom can drop into the hole. Only these products were tried.", "from_this_surface": [{"leaves_as": "AlF₃(g)", "its_unpaired_electrons_in_r²SCAN+rVV10": 0, "energy_eV": {"r²SCAN+rVV10": 2.68, "RPBE": 1.63, "rev-vdW-DF2": 2.31, "HSE06": 2.2}, "methods_on_the_sign": "they agree", "bonds_cut": {"Al–F": 2}, "its_ligands": "It had 3 of its 3 ligands already.", "atoms_tried": 5, "largest_move_of_the_rest_Å": 0.7}, {"leaves_as": "H₂O(g)", "its_unpaired_electrons_in_r²SCAN+rVV10": 0, "energy_eV": {"r²SCAN+rVV10": 1.47, "RPBE": 0.63, "rev-vdW-DF2": 1.26, "HSE06": 1.1}, "methods_on_the_sign": "they agree", "bonds_cut": {"Al–O": 1}, "its_ligands": "It had 2 of its 2 ligands already.", "atoms_tried": 4, "largest_move_of_the_rest_Å": 1.0, "with_the_rest_in_its_lowest_known_form": {"about": "Another calculation reached a lower structure of the remaining atoms, by taking H₂O off the surface with added HF (8 in the cell), in another structure of that surface. Getting there from this one may take several hops, which weren't calculated.", "energy_eV": {"r²SCAN+rVV10": 1.25, "RPBE": 1.05, "rev-vdW-DF2": 1.24, "HSE06": 1.15}}}]}, "the_modified_layer": {"about": "All in r²SCAN+rVV10, as means over each group. For the surface's own atoms, two numbers are the values before and after the modification. Bonds are judged by distance. A back bond joins two of the starting surface's atoms, other than H and terminal groups, and counts as broken once it's 25% longer or another atom has gone into it. ICOHP (more negative for a stronger covalent bond, and not a bond energy) and the bond order ICOBI come from our DFT code's own, still provisional projection, and compare only between bonds of the same elements. Bader's charges are left out where their basins are in doubt. Löwdin's depend on the projection, and show only trends. The starting surface already has atoms like the added ones, so which count as added, here and in the structure, goes only by matching their places, and differs from the net change. That also counts any contact that has only slipped across our limit for a bond, with hardly a move.", "added_atoms": [{"atoms": "3 F, bonded to 2 Al", "height_over_those_Å": 0.71, "Bader_charge_e": -0.9, "Löwdin_charge_e": -0.47, "F–Al": {"length_Å": 1.83, "range_Å": [1.72, 1.91], "ICOHP_eV": -4.96, "ICOBI": 0.36}}, {"atoms": "3 F, bonded to 1 Al", "height_over_those_Å": 1.26, "Bader_charge_e": -0.86, "Löwdin_charge_e": -0.54, "F–Al": {"length_Å": 1.695, "range_Å": [1.63, 1.74], "ICOHP_eV": -6.95, "ICOBI": 0.55}}, {"atoms": "2 F, bonded to 2 Al, with at least one of those over 0.6 Å above it", "height_over_those_Å": 0.04, "Bader_charge_e": -0.91, "Löwdin_charge_e": -0.49, "F–Al": {"length_Å": 1.909, "range_Å": [1.79, 2.08], "ICOHP_eV": -4.45, "ICOBI": 0.32}}, {"atoms": "8 H, bonded to 1 O", "height_over_those_Å": 0.38, "Bader_charge_e": 0.65, "Löwdin_charge_e": 0.42, "H–O": {"length_Å": 0.984, "range_Å": [0.97, 1.02], "ICOHP_eV": -9.05, "ICOBI": 0.73}}], "net_change_in_the_count_of_F_atoms, by_their_bonds_to_atoms_other_than_H": {"F with 1": 2, "F with 2": 6}, "lowest_and_highest_added_atom_over_the_starting_top_Å": [-4.43, 2.6], "mean_distance_to_the_nearest_like_added_atom_Å": {"H": 2.41, "F": 2.52}, "the_surface's_atoms": [{"atoms": "3 Al, bonded to 1 F of the added atoms", "rise_Å": -0.04, "Bader_charge_e": [2.59, 2.6], "change_of_Löwdin_charge_e": -0.01, "back_bonds_an_atom": {"before": 4.0, "kept": 3.7, "broken": 0.3}, "kept_back_bonds": {"to": "O", "length_Å": [1.843, 1.834], "ICOHP_eV": [-5.42, -5.56], "ICOBI": [0.503, 0.5]}}, {"atoms": "2 Al, bonded to 2 F of the added atoms", "rise_Å": 0.78, "Bader_charge_e": [2.59, 2.62], "change_of_Löwdin_charge_e": -0.02, "back_bonds_an_atom": {"before": 4.5, "kept": 3.5, "broken": 1.0, "new": {"O": 0.5}}, "kept_back_bonds": {"to": "F, O", "length_Å": [1.795, 1.868], "ICOHP_eV": [-5.87, -5.26], "ICOBI": [0.531, 0.441]}}, {"atoms": "1 lifted Al, bonded to 2 F of the added atoms", "rise_Å": 2.4, "Bader_charge_e": [2.59, 2.62], "change_of_Löwdin_charge_e": 0.19, "back_bonds_an_atom": {"before": 3.0, "kept": 0.0, "broken": 3.0}}, {"atoms": "1 Al, bonded to 4 F of the added atoms", "rise_Å": 0.81, "Bader_charge_e": [2.59, 2.64], "change_of_Löwdin_charge_e": 0.06, "back_bonds_an_atom": {"before": 4.0, "kept": 1.0, "broken": 3.0}, "kept_back_bonds": {"to": "F", "length_Å": [1.82, 1.827], "ICOHP_eV": [-5.33, -4.99], "ICOBI": [0.41, 0.362]}}, {"atoms": "4 O, bonded to 1 H of the added atoms", "rise_Å": 0.0, "Bader_charge_e": [-1.71, -1.51], "change_of_Löwdin_charge_e": 0.11, "back_bonds_an_atom": {"before": 2.8, "kept": 2.0, "broken": 0.8}, "kept_back_bonds": {"to": "Al", "length_Å": [1.792, 1.814], "ICOHP_eV": [-6.13, -5.64], "ICOBI": [0.568, 0.491]}}, {"atoms": "2 lifted O, bonded to 2 H of the added atoms", "rise_Å": 1.87, "Bader_charge_e": [-1.71, -1.32], "change_of_Löwdin_charge_e": 0.22, "back_bonds_an_atom": {"before": 2.5, "kept": 0.5, "broken": 2.0, "new": {"Al": 0.5}}, "kept_back_bonds": {"to": "Al", "length_Å": [1.831, 1.95], "ICOHP_eV": [-5.32, -4.57], "ICOBI": [0.49, 0.376]}}], "broken_back_bonds_in_the_cell": 11}, "levels_eV": {"about": "The edges are the highest filled and lowest empty levels on the mesh, from the vacuum over the top face. The whole slab's are often states of its untreated back, so the upper half's take only levels with a third or more of their weight above about the starting slab's middle, and can jump by 1 eV or more as a level crosses that share. They are a thin slab's, which may be surface states, and aren't the bulk's ionisation energy or electron affinity.", "edges": {"r²SCAN+rVV10": {"before": {"whole_slab": [-8.77, -4.01], "upper_half": [-8.82, -3.23]}, "after": {"whole_slab": [-7.82, -3.24], "upper_half": [-7.82, -2.39]}}, "HSE06": {"before": {"whole_slab": [-9.63, -3.83], "upper_half": [-9.7, -3.15]}, "after": {"whole_slab": [-8.73, -3.08], "upper_half": [-8.73, -2.33]}}}, "rise_of_the_vacuum_level_over_the_held_atoms'_potential": {"r²SCAN+rVV10": -0.75, "RPBE": -0.71, "rev-vdW-DF2": -0.74, "HSE06": -0.73}}, "other_structures": {"others_that_r²SCAN+rVV10_relaxed_to_within_0.01_to_0.2_eV_a_cell": 7, "some_with_other_sites_or_bonds (which needn't be the next lowest)": [{"r²SCAN+rVV10_energy_above_this_one_eV_a_cell": 0.06, "added_atoms": "8 H bonded to 1 O; 3 F bonded to 1 Al; 3 F bonded to 2 Al, with at least one of those over 0.6 Å above it; 1 F bonded to 2 Al; 1 F bonded to 3 Al. Broken bonds of the surface's own: 9. New ones: 3."}, {"r²SCAN+rVV10_energy_above_this_one_eV_a_cell": 2.5, "added_atoms": "4 F bonded to 1 Al and 1 H; 3 H bonded to 1 O; 3 H bonded to 2 F; 2 H bonded to 1 F; 1 F bonded to 1 Al; 1 F bonded to 1 H; 1 F bonded to 2 Al; 1 F bonded to 2 H. Broken bonds of the surface's own: 0. New ones: 1."}]}, "structure": {"about": "Relaxed in r²SCAN+rVV10, in Cartesian Å, and without its 35 deepest atoms.", "cell": [[10.363, 0.0, 0.0], [-0.074, 10.699, 0.0], [0.0, 0.0, 31.0]], "added": ["F 9.62 3.20 15.99", "F 8.88 4.85 13.87", "H 5.81 5.81 13.53", "F 7.04 3.42 13.17", "H 1.64 5.30 13.10", "H 2.31 6.77 12.89", "F 2.54 8.36 12.87", "H 6.42 6.81 12.45", "F 1.13 10.43 12.29", "H 3.09 3.74 11.82", "H 0.06 0.45 11.76", "H 5.34 9.47 11.20", "F 4.07 5.82 10.93", "F 3.17 9.89 10.68", "F 2.32 7.51 10.54", "H 3.78 8.36 8.96"], "others": ["Al 9.84 3.52 14.40", "F 1.00 3.84 13.84", "F 9.23 2.12 13.49", "O 6.64 6.17 13.20", "F 4.52 3.35 12.85", "O 2.23 5.84 12.55", "Al 7.81 4.94 12.30", "F 8.71 6.45 11.88", "Al 5.83 2.95 11.84", "Al 8.66 2.15 11.78", "Al 1.81 9.05 11.48", "F 0.22 8.16 11.47", "O 8.97 3.82 11.43", "O 7.05 1.66 11.33", "O 9.88 1.05 11.14", "O 6.42 4.48 11.11", "O 2.64 3.79 10.95", "O 6.29 7.25 10.86", "O 6.09 9.84 10.71", "O 4.78 1.98 10.69", "Al 2.25 5.62 10.62", "O 0.47 5.55 10.53", "Al 9.70 6.96 10.41", "Al 5.66 5.78 10.25", "Al 5.93 0.80 10.06", "Al 3.38 2.59 9.90", "Al 6.93 8.47 9.87", "O 8.67 8.58 9.85", "Al 9.66 4.39 9.79", "F 0.42 2.99 9.76", "Al 0.55 1.20 9.67", "O 0.94 10.08 9.62", "O 8.60 5.89 9.42", "O 2.28 1.42 9.29", "F 8.21 3.16 9.10", "Al 10.03 9.12 8.90", "O 2.57 5.67 8.73", "Al 2.72 10.43 8.73", "O 0.32 7.49 8.73", "O 4.59 0.13 8.64", "F 4.20 3.44 8.64", "O 7.04 0.63 8.61", "O 5.32 5.79 8.57", "O 3.05 8.63 8.39", "O 9.80 1.20 8.25", "O 6.25 8.47 8.17", "Al 1.97 7.21 8.10", "Al 8.17 1.83 8.01", "O 10.09 4.59 7.88", "Al 5.86 10.20 7.69", "Al 8.89 5.92 7.67", "Al 4.01 4.95 7.60", "O 9.97 9.60 7.25", "Al 5.88 6.84 7.18", "O 7.27 5.50 7.12", "O 1.94 10.63 6.96", "Al 0.95 4.02 6.78", "Al 0.23 0.58 6.74", "O 4.10 6.63 6.67", "O 2.73 4.05 6.62", "O 7.60 2.53 6.50", "O 9.01 7.10 6.36", "O 1.59 7.61 6.33", "O 0.80 2.33 6.24", "O 5.13 4.17 6.17", "Al 10.31 8.27 6.16", "Al 6.88 4.15 6.11", "O 5.97 10.43 5.97"]}, "run_times": ["r²SCAN+rVV10 relaxation of the starting surface in our DFT code, with other functionals' single points, 2 runs (103 atoms): 857 to 1,030 s each on 16 vCPUs (Intel Xeon).", "r²SCAN+rVV10 relaxations of a gas in our DFT code, with other functionals' single points, 3 runs (2 to 4 atoms): 85 to 1,851 s each on 8 vCPUs (AMD EPYC).", "relaxations with the treatment undone, on the learned potential PET-MAD-S (1.6): 36 s on 16 vCPUs (Intel Xeon 6975P-C).", "HSE06 single points in our DFT code, from r²SCAN+rVV10's states (103 atoms): 417 s on 32 vCPUs (Intel Xeon).", "basin hopping on the learned potentials PET-MAD-XS and PET-MAD-S (1.6), 4 runs (119 atoms): 3,060 to 5,085 s each on 16 vCPUs (AMD EPYC, Intel Xeon).", "random changes to structures, with no calculation, 2 runs: 11 to 15 s each on 4 vCPUs (AMD EPYC).", "relaxations with a learned potential, and not DFT, 3 runs (119 atoms): 5 to 44 s each on one shared H100.", "r²SCAN+rVV10 relaxations of a coverage's candidates in our DFT code, with other functionals' single points, 2 runs (119 atoms): 739 to 3,489 s each on 16 vCPUs (Intel Xeon, Intel Xeon 6975P-C).", "r²SCAN+rVV10 relaxations of the surfaces that products leave behind, in our DFT code, with other functionals' single points (116 atoms): 1,649 s on 16 vCPUs (Intel Xeon 6975P-C).", "HSE06 single points in our DFT code, from r²SCAN+rVV10's states (119 atoms): 61 s on one H100."]}